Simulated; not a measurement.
{"property": "core-level binding energies and their shifts (XPS)", "surface": "Mo(110), with half a layer of O in threefold hollows (2×1)", "species": "NF3 (nitrogen trifluoride), after a reaction on the surface. It is split into N (bonded to the surface's Mo) and 3 × F (bonded to the surface's Mo). Within the adsorbate 3 F–N bonds opened. Within the slab 2 Mo–O bonds opened and 2 Mo–O bonds formed.", "structure_from": "r²SCAN+rVV10 in our DFT code relaxed it, after a search with a learned potential. That search was for the whole adsorbate and met this product on the way, so other products may lie lower, and the barrier to it wasn't calculated. In that functional it lies at -10.71 eV from the clean slab and the free adsorbate.", "series": ["Core levels of the products of the adsorption of fluorinating gases on Mo(110), with half a layer of O in threefold hollows (2×1), changing the gas", "Core levels of the products of the adsorption of the compounds MF3 on Mo(110), with half a layer of O in threefold hollows (2×1), changing the central atom M", "Core levels of the products of the adsorption of NF3 on metals with adsorbed O, changing the metal, with its usual cover of O", "Core levels of the products of the adsorption of NF3 on the metals, nitrides and oxides that meet in selective deposition, changing the surface"], "slab": "The slab was cut from the bulk crystal, with 4 atomic layers. The lowest 2 are held at the bulk's places. Here its cell has 64 Mo, 8 O, N and 3 F in all, on 1.12 nm², which makes 0.89 of the added species per nm². The pattern of O is borrowed from W(110).", "definition": "A binding energy is the energy that takes one electron out of that atom's core shell, with the other electrons relaxed and the nuclei held, as in the main line of an X-ray photoelectron spectrum (XPS). It counts from the Fermi level. For a shift from a gas, the clean face's work function is added. A shift is this line less the other, so that a positive one is a higher binding energy. Its initial-state part is the change in the depth of the shell's Kohn–Sham level without a hole, and its final-state part is the rest, which is negative where the hole is better screened. Satellites, multiplets and vibrations are left out.", "method": "Plane-wave PAW DFT in VASP 6.6.1, in r²SCAN, RPBE and PBEsol, all on that one structure, with a cutoff of 450 eV, real-space projectors, Gaussian smearing of 0.15 eV, a Γ-centred 3×3 mesh, and the Coulomb kernel cut off across the vacuum. The PAW files are Mo_sv, O, N_GW and F. Each energy is the difference of two self-consistent total energies, with and without the hole (ΔSCF). The hole is spherical and has no spin, and the rest of the core is frozen. The runs have no spin. The electron goes to the Fermi level. Our own classical correction, for a charge and its mirror image with the calculated dipole, takes out the repulsion of the hole's periodic images. Charges are Bader's, from critic2, and count the hole's own. They're only a rough guide to a shift, since a hole makes its atom's basin swell, and the border between two atoms of one element moves easily. So a species' gain of Bader electrons overstates what the hole draws from the slab, most of all where its atom is bonded to the surface. A bond here is a distance within about 0.4 Å of the sum of two covalent radii.", "scale": "The calculation gives only differences, so each functional is made to match one measured line of each element, which no shift depends on: F 1s at 694.31 eV in HF gas (as given by Beach, 1985); N 1s at 405.52 eV in NH3 gas (as given by Jana and Herbert, 2023); Mo 3d5/2 at 227.9 eV from the Fermi level in molybdenum (as given by the X-Ray Data Booklet).", "known_errors": "Our lab check was on faces of metals, clean and with atoms or small molecules. r²SCAN missed 19 measured shifts of the substrate's own top atoms by 0.07 eV on average, or 20% of their mean size (RPBE by 0.06 eV and PBEsol by 0.06 eV), and by 0.1 at most, and had the right sign in 15 of the 15 of 0.2 eV or more. It missed 34 binding energies by 0.20 eV on average, or 0.05% (RPBE by 0.26 eV and PBEsol by 0.27 eV), and by 0.7 at most. In a change of those from one species or surface to another it missed by 0.29 eV, or 23% of the changes' mean size. That met our own marks. It had no case like this one, with such a species on this sort of substrate, so these values' errors may be larger. On the molecules by which we chose the PAW files, r²SCAN's shifts differed on average from those of all-electron PySCF, whose whole core relaxes, by 0.03 eV for F (3%; 8 molecules; 0.01 eV in the final-state part alone), 0.04 eV for N (1%; 8 molecules; 0.02 eV in the final-state part alone) and 0.17 eV for Mo (3%; 4 molecules; 0.04 eV in the final-state part alone). In tests on Al, Cu or Ru, a line moved by 0.02 eV on average and 0.07 at most with the holes twice as far apart, at the same coverage (6 holes, in PBEsol); by 0.01 eV on average and 0.02 at most with a finer k-mesh (6 holes, in PBEsol); by 0.04 eV on average and 0.14 at most with a cutoff of 600 eV and exact projectors (6 holes, in r²SCAN). At the top of a tall species the holes' distance moved one by 0.11 eV. No thicker slab of a metal was tested. No shift of a surface species from a free molecule was checked against measurements, and such a one also has the error of the face's vacuum level. The lines are for this coverage, and include the field of the species in the other cells. In three PBEsol tests outside metals, a quarter of the coverage moved a line by 0.14 to 0.37 eV, or 14 to 27% of the species' change to the vacuum level. A line also depends on its structure: bonds 0.02 Å shorter moved one molecule's Hf 4f by 0.22 eV.", "not_calculated": "The lines of 2 further sorts of atom in or beside the species.", "substrate": {"about": "Its own lines are of a hole in a supercell of 64 atoms of the bulk crystal, at the slab's calculated lattice. The scales' crystals have lattices of their own, so even a pure metal's line can differ a little from the one that sets its scale.", "binding_energy_eV": {"Mo 3d5/2": {"r²SCAN": 227.9, "RPBE": 227.9, "PBEsol": 227.9}}, "clean_face's_work_function_eV": {"r²SCAN": 5.09, "RPBE": 4.9, "PBEsol": 5.16}, "work_function_with_the_species_in_r²SCAN_eV": 5.81}, "lines": [{"line": "F 1s", "atom": "F1", "which_is": "F, bonded to 2 Mo of the surface", "atoms_like_it_with_itself": 1, "bond_lengths_ang": {"surface Mo": [2.08, 2.2]}, "height_over_the_clean_face's_outermost_heavy_atom_ang": 0.6, "binding_energy_eV": {"r²SCAN": 683.45, "RPBE": 683.47, "PBEsol": 683.59}, "shifts": [{"from": "free NF3's F bonded to N", "eV": {"r²SCAN": -6.25, "RPBE": -6.22, "PBEsol": -6.02}, "initial-state_part_in_r²SCAN_eV": -2.61, "final-state_part_in_r²SCAN_eV": -3.64}], "in_r²SCAN": {"bader_charge_without_and_with_the_hole_e": [-0.69, -0.03], "species'_gain_of_bader_electrons_with_the_hole": 0.42, "correction_for_the_hole's_images_already_included_eV": -0.01}}, {"line": "F 1s", "atom": "F2", "which_is": "F, bonded to 2 Mo of the surface", "atoms_like_it_with_itself": 2, "bond_lengths_ang": {"surface Mo": [2.09, 2.12]}, "height_over_the_clean_face's_outermost_heavy_atom_ang": 0.5, "binding_energy_eV": {"r²SCAN": 683.79, "RPBE": 683.8, "PBEsol": 683.93}, "shifts": [{"from": "free NF3's F bonded to N", "eV": {"r²SCAN": -5.91, "RPBE": -5.89, "PBEsol": -5.69}, "initial-state_part_in_r²SCAN_eV": -2.19, "final-state_part_in_r²SCAN_eV": -3.72}], "in_r²SCAN": {"bader_charge_without_and_with_the_hole_e": [-0.68, -0.04], "species'_gain_of_bader_electrons_with_the_hole": 0.39, "correction_for_the_hole's_images_already_included_eV": -0.01}}, {"line": "N 1s", "atom": "N3", "which_is": "N, bonded to 5 Mo of the surface", "atoms_like_it_with_itself": 1, "bond_lengths_ang": {"surface Mo": [1.92, 1.96, 1.97, 2.17, 2.44]}, "height_over_the_clean_face's_outermost_heavy_atom_ang": -1.1, "binding_energy_eV": {"r²SCAN": 397.33, "RPBE": 397.43, "PBEsol": 397.64}, "shifts": [{"from": "free NF3's N bonded to 3 F", "eV": {"r²SCAN": -11.78, "RPBE": -11.55, "PBEsol": -11.33}, "initial-state_part_in_r²SCAN_eV": -6.45, "final-state_part_in_r²SCAN_eV": -5.33}], "in_r²SCAN": {"bader_charge_without_and_with_the_hole_e": [-1.42, -1.26], "species'_gain_of_bader_electrons_with_the_hole": 0.86, "correction_for_the_hole's_images_already_included_eV": 0.0}}, {"line": "Mo 3d5/2", "atom": "Mo4", "which_is": "surface Mo bonded to O and 9 Mo, and to N and 2 F of the species", "atoms_like_it_with_itself": 1, "bond_lengths_ang": {"O": [1.99], "Mo": "2.65 to 3.34", "species N": [1.96], "species F": [2.09, 2.2]}, "height_over_the_clean_face's_outermost_heavy_atom_ang": -0.9, "binding_energy_eV": {"r²SCAN": 228.65, "RPBE": 228.59, "PBEsol": 228.59}, "shifts": [{"from": "the substrate's own line", "eV": {"r²SCAN": 0.76, "RPBE": 0.7, "PBEsol": 0.69}, "initial-state_part_in_r²SCAN_eV": 0.82, "final-state_part_in_r²SCAN_eV": -0.06}], "in_r²SCAN": {"bader_charge_without_and_with_the_hole_e": [1.13, 0.68], "correction_for_the_hole's_images_already_included_eV": 0.0}}, {"line": "Mo 3d5/2", "atom": "Mo5", "which_is": "surface Mo bonded to O and 10 Mo, and to F and N of the species", "atoms_like_it_with_itself": 1, "bond_lengths_ang": {"O": [2.05], "Mo": "2.52 to 3.29", "species F": [2.08], "species N": [2.44]}, "height_over_the_clean_face's_outermost_heavy_atom_ang": -1.1, "binding_energy_eV": {"r²SCAN": 228.3, "RPBE": 228.26, "PBEsol": 228.27}, "shifts": [{"from": "the substrate's own line", "eV": {"r²SCAN": 0.41, "RPBE": 0.36, "PBEsol": 0.37}, "initial-state_part_in_r²SCAN_eV": 0.6, "final-state_part_in_r²SCAN_eV": -0.19}], "in_r²SCAN": {"bader_charge_without_and_with_the_hole_e": [0.8, 0.35], "correction_for_the_hole's_images_already_included_eV": 0.0}}, {"line": "Mo 3d5/2", "atom": "Mo6", "which_is": "surface Mo bonded to O and 9 Mo, and to N and F of the species", "atoms_like_it_with_itself": 1, "bond_lengths_ang": {"O": [1.96], "Mo": "2.56 to 3.34", "species N": [1.92], "species F": [2.09]}, "height_over_the_clean_face's_outermost_heavy_atom_ang": -1.0, "binding_energy_eV": {"r²SCAN": 228.44, "RPBE": 228.39, "PBEsol": 228.38}, "shifts": [{"from": "the substrate's own line", "eV": {"r²SCAN": 0.54, "RPBE": 0.49, "PBEsol": 0.48}, "initial-state_part_in_r²SCAN_eV": 0.64, "final-state_part_in_r²SCAN_eV": -0.1}], "in_r²SCAN": {"bader_charge_without_and_with_the_hole_e": [1.09, 0.66], "correction_for_the_hole's_images_already_included_eV": 0.0}}, {"line": "Mo 3d5/2", "atom": "Mo7", "which_is": "surface Mo bonded to 14 Mo, and to N of the species", "atoms_like_it_with_itself": 1, "bond_lengths_ang": {"Mo": "2.68 to 3.23", "species N": [2.17]}, "height_over_the_clean_face's_outermost_heavy_atom_ang": -3.3, "binding_energy_eV": {"r²SCAN": 228.04, "RPBE": 228.01, "PBEsol": 228.01}, "shifts": [{"from": "the substrate's own line", "eV": {"r²SCAN": 0.15, "RPBE": 0.12, "PBEsol": 0.12}, "initial-state_part_in_r²SCAN_eV": 0.2, "final-state_part_in_r²SCAN_eV": -0.05}], "in_r²SCAN": {"bader_charge_without_and_with_the_hole_e": [0.26, -0.23], "correction_for_the_hole's_images_already_included_eV": 0.0}}], "agreement_of_the_functionals": {"shifts_whose_sign_they_agree_on": 7, "shifts_whose_sign_they_disagree_on": 0, "their_mean_span": "0.16 eV, or 4% of the shifts' mean size"}, "clean_face's_top_atoms'_binding_energies_in_r²SCAN_eV": ["Mo bonded to 2 O and 10 Mo, 1.1 Å deep: 228.29", "Mo bonded to O and 10 Mo, 1.2 Å deep: 228.05", "Mo bonded to 14 Mo, 3.4 Å deep: 228.01"], "structure": {"about": "In Å, with z along the outward normal. The atoms with lines are numbered, and the rest of the species and the slab's nearest atoms follow.", "cell_ang": [[10.891, 0.0, 0.0], [-3.63, 10.268, 0.0], [0.0, 0.0, 19.0]], "atoms": ["F1 0.00 0.00 0.00", "F2 -0.59 4.06 -0.08", "N3 -0.75 1.63 -1.74", "Mo4 -1.60 -0.12 -1.50", "Mo5 1.15 0.10 -1.72", "Mo6 0.48 3.09 -1.58", "Mo7 -0.49 1.41 -3.89", "F -2.99 0.50 -0.08", "O 1.95 3.80 -0.49", "Mo -2.38 2.71 -1.93", "O -1.99 -1.81 -0.52", "O 2.54 1.14 -0.62", "Mo -4.23 0.18 -1.75", "Mo -0.62 5.40 -1.72", "Mo 2.08 -2.24 -1.77", "Mo 1.28 4.03 -3.90", "Mo 3.10 2.75 -1.77", "Mo -0.56 -2.55 -1.74", "Mo 0.35 -1.12 -3.98", "O -5.54 1.14 -0.57", "Mo 2.19 1.46 -3.94", "O 0.83 6.29 -0.59", "Mo -2.35 -1.14 -3.93", "Mo -1.43 0.15 -6.19", "Mo 0.38 2.72 -6.19", "Mo -1.43 4.04 -3.97", "Mo -3.28 1.41 -3.94", "Mo 3.95 0.16 -1.70", "Mo 2.25 5.38 -1.74", "Mo -3.40 -2.37 -1.81", "O 3.52 -1.50 -0.56", "O -3.63 3.59 -0.68"]}, "run_times": ["the ground state of a slab in VASP, in PBEsol and then RPBE and then r²SCAN (76 atoms): 2,441 s on 16 vCPUs (AMD EPYC).", "a core hole of a slab in VASP, in PBEsol and then RPBE and then r²SCAN, 7 runs (76 atoms): 2,109 to 3,370 s each on 16 vCPUs (AMD EPYC, Intel Xeon)."]}